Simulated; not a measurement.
{"formula": "Sc5Zr5Bi6", "space_group": "Amm2", "property": "orbital make-up of the electronic states", "method": {"name": "r²SCAN, with Löwdin's projections of the states", "program": "our DFT code", "known_error": "In our tests on 61 crystals, our DFT code and VASP agreed within 0.05 eV on a centre and 1 point on a share nine times in ten, but another choice of orbitals often changes a share by 10 to 60% of itself, and typically moves a centre by 0.1 eV, or by 0.3 for an early metal's d and 0.7 for a metal's p."}, "notes": ["Our DFT code projects the states on free atoms' orbitals, made orthogonal by Löwdin's method, and our own script averages over energy, so counts and shares are approximate.", "A shell's centre is the mean energy of the middle 80% of its filled states, over all its element's atoms, and its marks are the means around their 10% and 90% points. Its count includes its share of the bonds, so a formally empty shell has one too.", "Energies are from the Fermi level, and states are counted down to −17 eV. A shell may have gaps between its marks, so its centre is a mean and needn't be a level. Weight in a distant band can pull a mark far out, and the centre too.", "Densities of states are of both spins, and are converged to about 5%, except beside narrow peaks and in dips. Those at the Fermi level are averaged over about 0.1 eV, so beside a steep edge they take in its tail.", "The rest of the states lies in shells that aren't named, such as most elements' outer s, or in no orbital, as between the atoms. Most metals' empty p shells aren't projected on, so their neighbours' counts and shares take in part of that weight.", "The d shell of Sc is wide enough to take in part of the neighbours' states, so its weight in the filled states and at the Fermi level can be too high.", "These states are calculated without spin–orbit coupling, which would split Bi 6p."], "structure": {"cell": {"a": 5.915, "b": 15.058, "c": 8.701}, "sites": [["Sc", "2a", 0, 0, 0], ["Sc", "4d", 0, 0.1279, 0.3873], ["Sc", "4e", 0.5, 0.1292, 0.1317], ["Zr", "2b", 0.5, 0, 0.5224], ["Zr", "8f", 0.2505, 0.166, 0.7575], ["Bi", "2a", 0, 0, 0.6405], ["Bi", "2b", 0.5, 0, 0.8822], ["Bi", "4d", 0, 0.19, 0.0685], ["Bi", "4e", 0.5, 0.1915, 0.4485]], "relaxed_in": "r²SCAN", "starting_structure": "a calculated one from the Alexandria database"}, "values": {"filled_shells": {"Sc 3d": {"electrons_per_atom": 1.9, "centre_eV": -1.58, "lower_mark_eV": -5.2, "upper_mark_eV": -0.3}, "Zr 4d": {"electrons_per_atom": 3.3, "centre_eV": -1.84, "lower_mark_eV": -5.4, "upper_mark_eV": -0.4}, "Bi 6s": {"electrons_per_atom": 1.6, "centre_eV": -11.85, "lower_mark_eV": -12.5, "upper_mark_eV": -10.2}, "Bi 6p": {"electrons_per_atom": 3.7, "centre_eV": -3.56, "lower_mark_eV": -5.2, "upper_mark_eV": -2.0}}, "states_at_the_fermi_level_per_eV_per_atom": 0.54, "mean_states_per_eV_per_atom_in_ranges_from_the_fermi_level": {"−1.5 to 0 eV": 0.7, "−0.3 to 0 eV": 0.5, "0 to 0.3 eV": 0.49, "0 to 1.5 eV": 0.81}, "shares_at_the_fermi_level_percent": {"Zr 4d": 47, "Sc 3d": 39, "Bi 6p": 5, "Bi 6s": 1, "the rest": 8}, "states_at_the_fermi_level_per_eV_per_atom_of_its_element": {"Sc 3d": 0.67, "Zr 4d": 0.82, "Bi 6s": 0.008, "Bi 6p": 0.078}}, "ground_state": {"method": "r²SCAN", "program": "our DFT code", "energy_above_hull_meV_per_atom": 35, "magnetic_order": "none"}, "notes_on_the_results": {"notes": ["Within 1.5 eV of the Fermi level the density of states, per eV and atom and averaged over about 0.1 eV, is highest (1.22) at the upper end of that range. Within 1.5 eV of the Fermi level it is lowest (0.19) at the lower end of that range."]}, "run_times": {"this_property": ["Our DFT code, r²SCAN single point with density of states (16 atoms, 150 k-points, 891-point k-mesh for the density of states): 2.1 min on 16 vCPUs (AMD EPYC)."]}}